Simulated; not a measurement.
{"material": "amorphous Si₆₁Mg₂₃B₁₆ oxynitride with 47% N", "nominal_atomic_percent": {"B": 6.76, "Mg": 9.71, "N": 27.16, "O": 30.62, "Si": 25.76}, "how_its_cells_were_made": "The learned potential PET-MAD-S 1.6 cooled 6 melts of about 98 atoms (starting temperature 3600 to 4300 K) at 100 to 120 K/ps, with its pressure corrected to DFT's, to 45% of their starting temperature, and then to 300 K in a few ps. VASP, in r²SCAN+rVV10 without spin, then relaxed each glass's atoms and volume at 0 K. Springs kept the hot anions from pairing. So fast a quench leaves more disorder than a real glass has, and the composition may really crystallise or unmix.", "caution": "Some of these results are doubtful; see the notes after them.", "cell": "Number 1 of 6. One cell's values scatter about the glass's.", "atoms_in_the_cell": {"B": 7, "Mg": 10, "N": 27, "O": 30, "Si": 25}, "structure": {"method": "A learned potential's quench, last relaxed in r²SCAN+rVV10 by our DFT code.", "cubic_cell_side_angstrom": 10.548, "positions_angstrom": {"B": [[5.66, 0.46, 4.24], [10.45, 3.62, 3.46], [9.87, 9.76, 0.62], [5.49, 1.86, 0.09], [2.88, 10.49, 2.74], [5.0, 10.12, 1.4], [10.25, 9.53, 6.54]], "Mg": [[5.79, 7.39, 0.62], [7.28, 2.13, 4.59], [2.73, 8.97, 0.23], [8.11, 8.02, 8.05], [2.52, 10.28, 5.87], [3.0, 2.5, 6.88], [7.43, 0.35, 2.04], [3.07, 5.51, 7.33], [1.61, 0.64, 8.62], [7.48, 10.24, 6.34]], "N": [[0.23, 4.09, 4.81], [1.02, 9.64, 7.25], [8.42, 6.69, 4.32], [2.07, 6.93, 0.78], [10.2, 1.26, 8.54], [9.85, 8.07, 6.71], [0.72, 2.57, 2.96], [3.08, 3.18, 1.0], [1.23, 1.61, 5.98], [3.14, 7.45, 3.5], [5.29, 1.51, 9.21], [1.92, 5.02, 2.78], [2.16, 0.28, 3.81], [5.8, 3.22, 0.7], [0.71, 6.85, 4.63], [7.91, 2.07, 9.16], [4.48, 3.9, 6.18], [2.91, 5.0, 9.28], [8.86, 0.06, 0.43], [0.79, 3.8, 0.37], [9.48, 0.0, 5.98], [4.12, 7.61, 9.82], [9.32, 2.8, 6.78], [3.61, 10.03, 1.73], [4.26, 5.74, 1.25], [0.34, 8.92, 0.73], [5.29, 1.79, 4.37]], "O": [[2.24, 2.52, 8.76], [5.92, 9.13, 1.51], [7.03, 0.15, 4.15], [2.69, 5.57, 5.31], [7.7, 2.28, 2.49], [0.63, 7.44, 9.12], [9.91, 6.18, 0.39], [7.14, 4.93, 2.43], [5.73, 7.44, 4.21], [3.45, 8.41, 5.63], [1.94, 7.08, 6.95], [9.77, 4.27, 8.95], [7.15, 8.22, 6.31], [5.19, 9.28, 8.08], [2.82, 2.89, 4.53], [9.64, 4.5, 2.76], [6.42, 3.93, 8.0], [4.79, 9.91, 4.23], [4.92, 6.32, 7.57], [3.13, 10.32, 9.47], [6.71, 1.5, 6.77], [4.68, 4.06, 3.2], [6.7, 7.38, 9.26], [6.65, 5.63, 5.91], [8.49, 3.95, 0.51], [8.12, 9.9, 8.41], [8.18, 3.98, 4.73], [5.57, 0.82, 1.02], [9.49, 5.61, 6.51], [3.69, 0.68, 7.13]], "Si": [[9.31, 2.79, 8.48], [9.88, 4.57, 0.02], [4.43, 3.18, 4.57], [2.28, 3.59, 9.96], [6.52, 2.26, 8.17], [4.4, 8.35, 4.22], [4.38, 0.14, 8.5], [7.31, 3.49, 1.51], [2.33, 7.23, 5.2], [9.77, 6.89, 5.46], [2.87, 6.35, 2.23], [9.44, 4.14, 5.84], [6.95, 7.07, 5.21], [8.31, 5.14, 3.51], [8.72, 0.53, 9.31], [1.63, 3.57, 1.84], [0.82, 8.01, 7.63], [1.37, 5.24, 4.37], [0.51, 7.33, 0.21], [5.24, 7.69, 8.57], [5.65, 4.87, 6.92], [4.5, 4.0, 1.57], [3.35, 6.21, 10.32], [10.26, 1.33, 6.66], [1.61, 1.8, 4.31]]}}, "density": {"method": "The volume that VASP's r²SCAN+rVV10 gave after the learned potential's quench.", "known_error": "It was 4% from the measured density (root mean square) in 45 oxide glasses and dense films.", "g_per_cm3": 2.66}, "thermal_conductivity": {"method": "Calculated by the harmonic theory of Allen and Feldman, in r²SCAN+rVV10 without spin, by our plane-wave PAW DFT code. That relaxed the cell's atoms again at its volume, to 0.003 eV/Å, and found its force constants by perturbation theory, at 500 eV and Γ. They were interpolated to 4×4×4 wavevectors, with the long-ranged forces of the Born charges. A mode's diffusivity sums its couplings to the others by the heat flux, and we gave that sum's delta function a Gaussian's standard deviation of 1.7 meV, which is four spacings of the lower half of the modes. The modes have Bose–Einstein statistics, and the structure is frozen at every temperature. Anharmonicity, the long free paths of sound waves, any electrons' heat and a film's interfaces are left out.", "known_error": "It usually reads low, and it failed its check on films. For about 55 bulk oxide glasses at room temperature, it gave a median 0.8 of the measured value, and 0.65 to 1.1 for eight in ten. About a quarter of those were measured as diffusivities, which we multiplied by our own heat capacities. For 19 oxide and nitride films the median was 0.8 too, but that range was 0.5 to 1.6, and it predicted the changes between one laboratory's films no better than assuming none. In–Zn and In–Ga–Zn oxides read 0.45 to 0.75, and no oxide of Hf or Zr could be checked. Other temperatures are nearly unchecked, and the cold values can be much lower still, as Si₃N₄'s was at 100 K.", "at_300_k_w_per_m_k": 0.998, "along_x_y_and_z_at_300_k_w_per_m_k": [0.929, 1.11, 0.956], "by_temperature_w_per_m_k": {"100 K": 0.424, "150 K": 0.637, "200 K": 0.794, "250 K": 0.91, "300 K": 0.998, "400 K": 1.12, "500 K": 1.19, "600 K": 1.23}}, "dielectric_response": {"method": "Perturbation theory in r²SCAN+rVV10 by our DFT code, on a shifted 2×2×2 mesh, with the ions' part from the harmonic modes at Γ. One soft mode can dominate that part in a cell.", "known_error": "These weren't themselves checked against measurements. In 356 oxide cells both constants were a median 2% above those of a method in VASP, whose static constant erred by about 25% against measured oxides. That one was 1.6 to 1.8 times too high for five of nine films with much La or Zr, and only 0.4 to 0.6 of the four highest measured constants, those of Nb₂O₅, SrTa₂O₆, LaLuO₃ and a bismuth borate.", "electronic_dielectric_constant": 3.05, "static_dielectric_constant": 6.9, "mean_born_charges_e": {"B": 1.91, "Mg": 2.08, "N": -2.13, "O": -1.84, "Si": 3.14}}, "notes_on_the_results": {"caution": ["In this cell, as last relaxed in r²SCAN+rVV10 by our DFT code, boron has only two neighbours within 2 Å at 2 of 7 sites. The learned potential's fast quench often leaves such atoms, which a real glass needn't have. In r²SCAN+rVV10, cells with them typically have a harmonic mode at 1,800 to 2,100 cm⁻¹, which cells without them lack."]}, "run_times": ["r²SCAN+rVV10 relaxation, perturbation theory with a field and Allen–Feldman sums in our DFT code (99 atoms): 436 s on 16 vCPUs (AMD EPYC)."]}